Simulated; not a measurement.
{"formula": "Cu2MgSiSe3S", "space_group": "Cm", "property": "Bader charges", "method": {"name": "r²SCAN, with Bader's analysis of the density", "program": "our DFT code", "known_error": "In our tests on over 100 crystals, our DFT code's and VASP's mean charges of an element differed by 0.01 e in the median, and by about 0.3 e at most, in perchlorates, where our DFT code's match a calculation with all the electrons."}, "notes": ["A Bader charge is not an oxidation state: in a salt it's usually smaller, and in an alloy it also counts how the atoms share the space.", "Our own script averages the atoms' charges, and gives any maximum of the density on a bond between two like atoms of a non-metal or metalloid to those atoms.", "The remaining notes are on the crystal's structure and ground state.", "r²SCAN puts Cu's and Ag's filled d levels too high, so such a compound's gap is typically 0.6 to 1.1 eV too narrow, and can close."], "structure": {"cell": {"a": 7.922, "b": 7.937, "c": 6.629, "beta": 126.18}, "sites": [["Cu", "4b", 0, 0.2359, 0], ["Mg", "2a", 0.4812, 0, 0.4739], ["Si", "2a", 0.9988, 0, 0.4828], ["Se", "2a", 0.6395, 0, 0.2252], ["Se", "4b", 0.1235, 0.2298, 0.7423], ["S", "2a", 0.0955, 0, 0.2384]], "relaxed_in": "r²SCAN", "starting_structure": "a calculated one from the Open Quantum Materials Database"}, "values": {"mean_charges_e": {"Cu": 0.44, "Mg": 1.66, "Si": 2.26, "Se": -1.16, "S": -1.32}, "mean_basin_volumes_Å3": {"Cu": 15.0, "Mg": 6.9, "Si": 8.3, "Se": 31.8, "S": 27.9}}, "ground_state": {"method": "r²SCAN", "program": "our DFT code", "energy_above_hull_meV_per_atom": 20, "magnetic_order": "none"}, "run_times": {"this_property": ["Our DFT code, r²SCAN single point with Bader charges (8 atoms, 245 k-points): 26 s on 4 vCPUs (AMD EPYC)."]}}